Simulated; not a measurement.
{"formula": "Mg3Fe4V6O24", "space_group": "P-1", "property": "magnetic ground state among collinear orders", "method": {"name": "r²SCAN+U (U = 2.5 eV on Fe and 1 eV on V)", "program": "dft", "known_error": "On oxides and halides with a U in our tests, it told rightly whether a magnet has a net moment or is an antiferromagnet in 158 of 184, missed measured ordered moments by 0.3 μB on average, and gave an order to 10 of 11 that really have none. Its competing phases and elements may have used one too. Put on one zero, their energies agreed within 0.13 meV per atom in nine of ten, but about one magnetic run in fifty ended in another state."}, "notes": ["The moments are spins alone, and a site's is that within a sphere whose radius is about 0.4 of its atom's shortest bond.", "A label such as Fe1 counts that element's sites, in the structure's order.", "In our tests on oxides, the gap in r²SCAN with a U missed measured ones by 0.5 eV on average, and was about as often too wide as too narrow."], "caution": "Some of these results are doubtful; see the notes after them.", "values": {"magnetic_order": "antiferromagnetic", "kind_of_order_is_decided_in_this_method": true, "net_moment_μB_per_formula_unit": 0.0, "site_moments_μB": {"Fe1": [3.96, -3.96], "Fe2": [3.91, -3.91], "O1": [0.07, -0.07], "O4": [0.07, -0.07], "O5": [0.06, -0.06], "O6": [0.07, -0.07], "O7": [0.09, -0.09], "O10": [0.06, -0.06], "O11": [0.09, -0.09], "O12": [0.06, -0.06]}, "list_of_orders": [{"order": "the ground state's order (spins opposed in all of the Fe2–Fe2 pairs at 3.14 Å, none of the Fe1–Fe2 pairs at 4.68 Å, all of the Fe1–Fe1 pairs at 4.89 Å and all of the Fe2–Fe2 pairs at 5.22 Å)", "energy_meV_per_magnetic_atom": -11.8}, {"order": "spins opposed in all of the Fe2–Fe2 pairs at 3.14 Å, all of the Fe1–Fe2 pairs at 4.68 Å, all of the Fe1–Fe1 pairs at 4.89 Å and none of the Fe2–Fe2 pairs at 5.22 Å", "energy_meV_per_magnetic_atom": -11.6}, {"order": "spins opposed in all of the Fe2–Fe2 pairs at 3.14 Å, none of the Fe1–Fe2 pairs at 4.68 Å, none of the Fe1–Fe1 pairs at 4.89 Å and all of the Fe2–Fe2 pairs at 5.22 Å", "energy_meV_per_magnetic_atom": -11.4}, {"order": "parallel spins", "energy_meV_per_magnetic_atom": 0}]}, "structure": {"cell": {"a": 6.657, "b": 8.053, "c": 9.738, "alpha": 105.12, "beta": 106.13, "gamma": 101.99}, "sites": [["Mg", "1a", 0, 0, 0], ["Mg", "2i", 0.2784, 0.7967, 0.2902], ["Fe", "2i", 0.0495, 0.7133, 0.5168], ["Fe", "2i", 0.3804, 0.4552, 0.1107], ["V", "2i", 0.0997, 0.5916, 0.8322], ["V", "2i", 0.225, 0.1559, 0.7739], ["V", "2i", 0.3953, 0.2271, 0.3707], ["O", "2i", 0.0123, 0.2142, 0.6666], ["O", "2i", 0.0692, 0.5518, 0.6421], ["O", "2i", 0.1194, 0.8017, 0.9141], ["O", "2i", 0.1313, 0.5357, 0.1527], ["O", "2i", 0.1866, 0.9384, 0.6922], ["O", "2i", 0.219, 0.1997, 0.9583], ["O", "2i", 0.2325, 0.2796, 0.4689], ["O", "2i", 0.2584, 0.0184, 0.2349], ["O", "2i", 0.332, 0.5361, 0.9225], ["O", "2i", 0.3589, 0.7692, 0.4995], ["O", "2i", 0.4425, 0.3753, 0.2789], ["O", "2i", 0.473, 0.2684, 0.7719]], "relaxed_in": "r²SCAN+U (U = 2.5 eV on Fe and 1 eV on V)", "starting_structure": "a calculated one from the Materials Project"}, "ground_state": {"method": "r²SCAN+U", "program": "dft", "energy_above_hull_meV_per_atom": 2}, "notes_on_the_results": {"notes": ["By their coarse meshes of k-points, the list's energies can be several meV off.", "Spins are opposed in all of the Fe2–Fe2 pairs at 3.15 Å and in all of the Fe1–Fe1 pairs at 3.27 Å. The spins form alternating (−1 1 1) layers, 1.8 to 3.1 Å apart.", "This is the lowest state found from 35 collinear starts. The list's distances and energies, per Fe, are from rougher runs with fewer k-points, on the structure relaxed from parallel spins. With the two compared states relaxed and with the full k-points, this state lies 12.4 meV per Fe below parallel spins. The list leaves out further states, from −10.8 up."]}}